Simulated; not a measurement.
{"formula": "Zr4RuN2", "space_group": "Cmcm", "property": "orbital make-up of the electronic states", "method": {"name": "r²SCAN, with Löwdin's projections of the states", "program": "our DFT code", "known_error": "In our tests on 61 crystals, our DFT code and VASP agreed within 0.05 eV on a centre and 1 point on a share nine times in ten, but another choice of orbitals often changes a share by 10 to 60% of itself, and typically moves a centre by 0.1 eV, or by 0.3 for an early metal's d and 0.7 for a metal's p."}, "notes": ["Our DFT code projects the states on free atoms' orbitals, made orthogonal by Löwdin's method, and our own script averages over energy, so counts and shares are approximate.", "A shell's centre is the mean energy of the middle 80% of its filled states, over all its element's atoms, and its marks are the means around their 10% and 90% points. Its count includes its share of the bonds, so a formally empty shell has one too.", "What a shell has below the lowest energy that is counted, as in the 2s bands of N, O and F, is left out, so its count can be short.", "Energies are from the Fermi level, and states are counted down to −12 eV. A shell may have gaps between its marks, so its centre is a mean and needn't be a level. Weight in a distant band can pull a mark far out, and the centre too.", "Densities of states are of both spins, and are converged to about 5%, except beside narrow peaks and in dips. Those at the Fermi level are averaged over about 0.1 eV, so beside a steep edge they take in its tail.", "The rest of the states lies in shells that aren't named, such as most elements' outer s, or in no orbital, as between the atoms. Most metals' empty p shells aren't projected on, so their neighbours' counts and shares take in part of that weight."], "values": {"filled_shells": {"Zr 4d": {"electrons_per_atom": 2.7, "centre_eV": -2.6, "lower_mark_eV": -5.3, "upper_mark_eV": -0.5}, "Ru 4d": {"electrons_per_atom": 7.3, "centre_eV": -2.52, "lower_mark_eV": -3.5, "upper_mark_eV": -1.3}, "N 2p": {"electrons_per_atom": 4.1, "centre_eV": -4.74, "lower_mark_eV": -5.8, "upper_mark_eV": -3.1}}, "states_at_the_fermi_level_per_eV_per_atom": 0.48, "mean_states_per_eV_per_atom_in_ranges_from_the_fermi_level": {"−1.5 to 0 eV": 0.59, "−0.3 to 0 eV": 0.45, "0 to 0.3 eV": 0.41, "0 to 1.5 eV": 0.46}, "shares_at_the_fermi_level_percent": {"Zr 4d": 69, "Ru 4d": 14, "N 2p": 5, "the rest": 11}, "states_at_the_fermi_level_per_eV_per_atom_of_its_element": {"Zr 4d": 0.57, "Ru 4d": 0.47, "N 2p": 0.092}}, "structure": {"cell": {"a": 3.295, "b": 11.168, "c": 11.819}, "sites": [["Zr", "4a", 0, 0, 0], ["Zr", "4c", 0, 0.4277, 0.25], ["Zr", "8f", 0, 0.2681, 0.6083], ["Ru", "4c", 0, 0.1085, 0.25], ["N", "8f", 0, 0.3671, 0.0583]], "relaxed_in": "r²SCAN", "starting_structure": "a calculated one from the Alexandria database"}, "ground_state": {"method": "r²SCAN", "program": "our DFT code", "energy_above_hull_meV_per_atom": 54, "magnetic_order": "none"}, "notes_on_the_results": {"notes": ["Within 1.5 eV of the Fermi level the density of states, per eV and atom and averaged over about 0.1 eV, is highest (0.85) at −0.75 eV. It stays above half of that from −1.48 to −0.23 eV. Within 1.5 eV of the Fermi level it is lowest (0.35) at +0.45 eV."]}, "run_times": {"this_property": ["Our DFT code, r²SCAN single point with density of states (14 atoms, 363 k-points, 2,646-point k-mesh for the density of states): 40 s on 16 vCPUs (AMD EPYC)."]}}